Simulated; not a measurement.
{"formula": "Cu2CoSnS4", "space_group": "I-42m", "property": "relaxed structure and ground state", "method": {"name": "r²SCAN0", "program": "dft", "in_general": "The crystal is relaxed with density functional theory in a plane-wave PAW code, using r²SCAN0, a hybrid of r²SCAN with a quarter of exact exchange, with spin. DFT starts from a learned potential's guess (PET-MAD or PET-OMat) where that lies near the starting structure, and from the starting structure too where the guess goes far. A few collinear magnetic orders are tried wherever a moment survives, and the relaxation keeps the starting symmetry unless such an order lowers it. All this is at 0 K, for perfectly ordered crystals, without zero-point energy, spin–orbit coupling, a Hubbard U or long-range dispersion forces. Here r²SCAN relaxes each crystal first and searches its magnetic orders. r²SCAN0 then relaxes it again on a coarser k-mesh, and its energy is corrected to the usual mesh by the change that r²SCAN shows between the two. In HSE06, where we tested it, that leaves an error of about 2 meV per atom in an insulator, and up to 20 in a metal. Where both functionals give a crystal no moments and a gap of over 0.15 eV, and r²SCAN shows that the coarser mesh displaces its structure, that is corrected in the same way.", "caveats": ["The hcp Co that was compared keeps the crystal's symmetry. In our tests in HSE06, a state of its d orbitals with lower symmetry lay up to 0.11 eV per atom below that, though still above fcc Co."]}, "notes": ["The hcp Co that was compared keeps the crystal's symmetry. In our tests in HSE06, a state of its d orbitals with lower symmetry lay up to 0.11 eV per atom below that, though still above fcc Co."], "values": {"volume_Å3_per_atom": 19.77, "density_g_per_cm3": 4.55, "formation_energy_eV_per_atom": -0.682, "band_gap_eV": 2.64, "least_direct_gap_eV": 2.64, "magnetic_order": "antiferromagnetic", "net_spin_moment_μB_per_formula_unit": 0.0, "largest_atomic_spin_moment_μB": 2.58}, "structure": {"cell": {"a": 5.403, "c": 10.835}, "sites": [["Cu", "4d", 0, 0.5, 0.25], ["Co", "2a", 0, 0, 0], ["Sn", "2b", 0, 0, 0.5], ["S", "8i", 0.2441, 0.2441, 0.1296]], "relaxed_in": "r²SCAN0", "starting_structure": "a measured one from the Crystallography Open Database", "before_relaxation": {"space_group": "I-42m", "cell": {"a": 5.396, "c": 10.789}, "sites": [["Cu", "4d", 0, 0.5, 0.25], ["Co", "2a", 0, 0, 0], ["Sn", "2b", 0, 0, 0.5], ["S", "8i", 0.2421, 0.2421, 0.1332]]}}, "measured": ["Measured at an unlisted temperature: a = 5.396 Å and c = 10.789 Å (Gulay et al., Journal of Alloys and Compounds 377, 306, 2004; COD 1533607). The relaxed volume is 0.7% larger. In the measured cell, the relaxed fractional coordinates put every atom within 0.05 Å of its measured place."], "notes_on_the_results": {"notes": ["Relaxed Cu₂CoSnS₄: space group I-42m, 8 atoms in the primitive cell, 19.77 Å³ per atom, 4.55 g/cm³", "Neighbours: Cu has 4 S at 2.31 Å [CuS₄ tetrahedron]. Co has 4 S at 2.34 Å [CoS₄ tetrahedron]. Sn has 4 S at 2.41 Å [SnS₄ tetrahedron]. S has 2 Cu at 2.31 Å, 1 Co at 2.34 Å and 1 Sn at 2.41 Å. The shortest Cu–Cu distance is 3.82 Å, Co–Sn 3.82 Å, Cu–Co 3.83 Å and Cu–Sn 3.83 Å.", "Formation energy: −0.682 eV per atom, from fcc Cu (space group Fm-3m), hcp Co (space group P6_3/mmc, antiferromagnetic in the lowest state that our search found in r²SCAN0, unlike the real metal), grey Sn (space group Fd-3m) and orthorhombic S₈ (space group Fddd).", "Magnetism: antiferromagnetic, with no net moment. Spins are opposed in half of the Co–Co pairs at 5.40 Å and in half at 6.63 Å. The spins form alternating (101) layers, 4.8 Å apart. The moments within atomic spheres, whose radii are about 0.4 of each atom's shortest bond and so grow with it, are Co ±2.58 μB. r²SCAN searched the magnetic orders from five collinear starts, and its best with opposed spins was then relaxed in r²SCAN0, as were parallel spins. In r²SCAN0 it lies 4.1 meV per Co below them. In r²SCAN itself, the best order with opposed spins lies 27 meV per Co below parallel spins.", "r²SCAN had relaxed the crystal to 19.39 Å³ per atom.", "Band gap (r²SCAN0): 2.64 eV, direct. That is in the zone of the magnetic cell, which is twice as large as the crystal's primitive cell and folds its bands. On this structure r²SCAN's gap is 0.84 eV, and its least direct gap is 0.91 eV."]}, "run_times": {"this_calculation": ["r²SCAN single point, 12 runs: from 4 s (8 atoms, 75 k-points, light settings) to 25 s (8 atoms, 245 k-points, spin-polarised) on 4 vCPUs, summing to 2.7 min.", "r²SCAN single point, 3 runs (16 atoms, spin-polarised): from 13 s (120 k-points) to 22 s (64 k-points, light settings) on 16 vCPUs, summing to 50 s.", "r²SCAN relaxation (8 atoms, 147 k-points, spin-polarised, 5 steps): 21 s on 4 vCPUs (AMD EPYC).", "r²SCAN0 single point, 3 runs (spin-polarised): from 39 s (8 atoms, 4×4×4 k-mesh) to 2.1 min (16 atoms, 32 k-points) on 16 vCPUs, summing to 3.5 min.", "PBEsol+U single point, 4 runs (spin-polarised): from 5 s (8 atoms, 16 k-points) to 10 s (16 atoms, 15 k-points) on 4 vCPUs (AMD EPYC), summing to 28 s.", "PBEsol+U search for the lowest filling of the orbitals, 2 runs (spin-polarised, light settings): 6 s (8 atoms, 16 k-points) and 39 s (16 atoms, 15 k-points) on 4 vCPUs (AMD EPYC).", "r²SCAN0 single point, 2 runs (spin-polarised): 45 s (8 atoms, 4×4×4 k-mesh) and 5.0 min (16 atoms, 32 k-points) on 16 vCPUs (AMD EPYC).", "r²SCAN0 relaxation, 2 runs (spin-polarised, 5 steps): 62 s (8 atoms, 4×4×4 k-mesh) and 6.1 min (16 atoms, 32 k-points) on 16 vCPUs.", "r²SCAN single point with band energies, 2 runs (16 atoms, 120 k-points, spin-polarised): 43 s (bands at 49 k-points) and 2.3 min (bands at 143 k-points) on 16 vCPUs (Intel Xeon).", "r²SCAN0 single point with band energies (16 atoms, 24 k-points, bands at 8 k-points, spin-polarised): 1.7 min on 16 vCPUs (AMD EPYC).", "Together these used 6.1 vCPU-hours."]}}